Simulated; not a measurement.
{"formula": "MnTiO3", "space_group": "R3c", "property": "Bader charges", "method": {"name": "r²SCAN+U (U = 1.7 eV on Mn and 1.4 eV on Ti), with Bader's analysis of the density", "program": "our DFT code", "known_error": "In our tests on over 100 crystals, our DFT code's and VASP's mean charges of an element differed by 0.01 e in the median, and by about 0.3 e at most, in perchlorates, where our DFT code's match a calculation with all the electrons."}, "notes": ["A Bader charge is not an oxidation state: in a salt it's usually smaller, and in an alloy it also counts how the atoms share the space.", "Our own script averages the atoms' charges, and gives any maximum of the density on a bond between two like atoms of a non-metal or metalloid to those atoms.", "The remaining notes are on the crystal's structure and ground state.", "The measured crystal that matches it was made under high pressure, and may be only metastable at normal pressure.", "A real form can lie above another if it is made at high pressure or temperature. DFT can also misrank two forms, as r²SCAN puts rutile above anatase, and hcp Co above bcc.", "In our tests on oxides of divalent Mn or Ni, the gap in r²SCAN with a U was mostly too narrow, by up to 1.8 eV.", "r²SCAN+U can choose the wrong magnetic order, or give one to a crystal that really has none."], "caution": "The crystal's structure or ground state is in some doubt; see the notes after the results.", "values": {"mean_charges_e": {"Mn": 1.55, "Ti": 2.36, "O": -1.3}, "mean_basin_volumes_Å3": {"Mn": 9.9, "Ti": 7.0, "O": 12.3}}, "structure": {"cell": {"a": 5.203, "c": 13.777}, "sites": [["Mn", "6a", 0, 0, 0], ["Ti", "6a", 0, 0, 0.2219], ["O", "18b", 0.0568, 0.342, 0.2851]], "relaxed_in": "r²SCAN+U (U = 1.7 eV on Mn and 1.4 eV on Ti)", "starting_structure": "a measured one from the Crystallography Open Database"}, "ground_state": {"method": "r²SCAN+U", "program": "our DFT code", "energy_above_hull_meV_per_atom": 37, "magnetic_order": "antiferromagnetic"}, "notes_on_the_results": {"notes": ["The remaining notes are on the crystal's structure and ground state.", "The crystal lies 37 meV per atom above another structure of this formula, a measured one (COD 9007384) in space group R-3."]}, "run_times": {"this_property": ["Our DFT code, r²SCAN+U single point with Bader charges (10 atoms, 7×7×7 k-mesh, spin-polarised): 47 s on 4 vCPUs (AMD EPYC)."]}}